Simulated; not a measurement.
{"formula": "SrMg4Pt2", "space_group": "P4_2/mnm", "property": "relaxed structure and formation energy", "method": {"name": "r²SCAN", "program": "our DFT code", "known_error": "On alloys and other crystals with few anions or none in our tests, it missed measured formation enthalpies by 0.05 eV per atom and volumes by 1.5% on average. Its competing phases and elements may have used any of our builds. Put on one zero, their energies agreed within 0.13 meV per atom in nine of ten, but about one magnetic run in fifty ended in another state."}, "notes": ["A learned potential took the relaxation's first steps, and DFT finished it. No distortion of lower symmetry was looked for, except any that an order of spins or orbitals brings, so the crystal may be unstable against one.", "The values with spin–orbit coupling rest on a further run, with no atom moved. All the others leave it out. In our tests on six compounds, our DFT code and VASP differed by 0.01 eV per atom on average in the coupling's effect on the formation energy.", "The hull is built from a list of measured and predicted phases of these elements, in the same method. Most of those were relaxed by a learned potential and then loosely by DFT, which in a few left the potential's cell as it was.", "In our tests the cohesive energies of 22 transition metals missed by 0.4 eV per atom on average, and a compound carries its elements' errors in proportion.", "The states at the Fermi level are averaged over about 0.1 eV.", "The formation energy is relative to fcc Sr (ferromagnetic in r²SCAN, unlike the real metal; the moments lower that metal by about 8 meV per Sr atom), hcp Mg and fcc Pt.", "Our list of phases has no other structure of this formula, so none was compared."], "values": {"formation_energy_eV_per_atom": -0.687, "energy_above_hull_meV_per_atom": 9, "cohesive_energy_eV_per_atom": 3.54, "band_gap_eV": 0.0, "states_at_fermi_level_per_eV_per_atom": 0.4, "unenhanced_sommerfeld_coefficient_mJ_per_K2_per_mol_of_atoms": 0.95, "density_g_per_cm3": 6.39, "volume_Å3_per_atom": 21.33, "magnetic_order": "none", "formation_energy_with_spin_orbit_eV_per_atom": -0.662, "band_gap_with_spin_orbit_eV": 0.0, "states_at_fermi_level_with_spin_orbit_per_eV_per_atom": 0.42, "dimensions_of_bonding": 3, "is_polar": false, "nearest_neighbours_Å": {"Mg–Pt": 2.72, "Sr–Pt": 3.22}, "neighbours": {"Sr": "6 Pt (2 at 3.22 and 4 at 3.42 Å) and 12 Mg (8 at 3.60 and 4 at 3.68 Å)", "Mg": "3 Pt (2 at 2.72 and 1 at 2.75 Å), 6 Mg (1 at 2.90, 4 at 3.09 and 1 at 3.10 Å) and 3 Sr (2 at 3.60 and 1 at 3.68 Å)", "Pt": "6 Mg (4 at 2.72 and 2 at 2.75 Å) and 3 Sr (1 at 3.22 and 2 at 3.42 Å)"}, "lowest_mixture_of_other_formulas": [{"formula": "Mg3Pt", "space_group": "P6_3cm", "share_of_atoms": 0.571, "formation_energy_eV_per_atom": -0.62, "structure_is_from": "the Materials Project"}, {"formula": "SrMgPt", "space_group": "P4/nmm", "share_of_atoms": 0.429, "formation_energy_eV_per_atom": -0.798, "structure_is_from": "OQMD"}], "energy_above_that_mixture_meV_per_atom": 9}, "structure": {"cell": {"a": 8.286, "c": 4.35}, "sites": [["Sr", "2a", 0, 0, 0], ["Mg", "8i", 0.165, 0.5878, 0], ["Pt", "4f", 0.2746, 0.2746, 0]], "relaxed_in": "r²SCAN", "before_relaxation": {"source": "a calculated one from the Alexandria database", "space_group": "P4_2/mnm", "cell": {"a": 8.265, "c": 4.442}, "sites": [["Sr", "2a", 0, 0, 0], ["Mg", "8i", 0.1635, 0.5886, 0], ["Pt", "4f", 0.2732, 0.2732, 0]]}}, "notes_on_the_results": {"notes": ["The relaxed crystal is itself among the listed phases, one from Alexandria.", "No moments survive from a start with parallel spins."]}, "run_times": {"relaxation_and_ground_state": ["The learned potential PET-MAD, first guess at the structure, which DFT may not use (14 atoms): 12 s on 4 vCPUs (Intel Xeon).", "Our DFT code, r²SCAN single point, 4 runs (14 atoms): from 13 s (108 k-points, light settings) to 24 s (32 k-points, spin-polarised) on 4 vCPUs (AMD EPYC), summing to 78 s.", "Our DFT code, r²SCAN relaxation, 2 runs (14 atoms, 5 steps): 12 s (300 k-points) and 13 s (160 k-points) on 16 vCPUs (AMD EPYC).", "Our DFT code, r²SCAN single point with band energies (14 atoms, 160 k-points, bands at 103 k-points): 18 s on 16 vCPUs (AMD EPYC).", "Our DFT code, r²SCAN single point with density of states (14 atoms, 64 k-points, 512-point k-mesh for the density of states): 11 s on 16 vCPUs (AMD EPYC).", "Our DFT code, r²SCAN+SOC single point with density of states (14 atoms, 64 k-points, 512-point k-mesh for the density of states): 29 s on 16 vCPUs (AMD EPYC).", "Together these used 28 vCPU-minutes."]}}